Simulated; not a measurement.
{"formula": "NaPO3NH3", "space_group": "P6_3", "property": "point defect", "of": {"defect": "F on O's site"}, "method": {"name": "HSE06 supercell at one k-point, with the atoms held where r²SCAN left them after a search in PBEsol, and corrected for its size", "program": "VASP 6.6.1, with our DFT code for the band gap and the permittivities, and pydefect 0.10.1 for the correction"}, "notes": ["Charges from +1 to −1 were calculated, in a supercell of 108 atoms whose images lie 9.9 Å apart. There, at one mean-value k-point, away from Γ, VASP relaxed eleven defect structures with PBEsol, and then, with r²SCAN, the best at each charge that the defect held. A relaxation stops, often at its first step in the second functional, once it is predicted to gain under 4 meV more in the first or 8 meV in the second, and that gain is counted. One that runs out of steps may have up to 50 meV left. The size correction (after Kumagai and Oba) uses a static permittivity of 4.4 to 5.6 by axis.", "Only the nearest neighbours are listed, so longer bonds may be left out.", "The remaining notes are on the crystal's structure and ground state.", "The gap in r²SCAN is typically 20 to 30% too narrow, by our tests."], "caution": "Some of these results are doubtful; see the notes after them.", "structure": {"cell": {"a": 5.743, "c": 5.995}, "sites": [["Na", "2a", 0, 0, 0], ["P", "2b", "1/3", "2/3", 0.1901], ["O", "6c", 0.1495, 0.3739, 0.2485], ["N", "2b", "1/3", "2/3", 0.8923], ["H", "6c", 0.1549, 0.6473, 0.8314]], "relaxed_in": "r²SCAN", "starting_structure": "a calculated one from the Materials Project"}, "values": {"host_band_gap_eV": 7.06, "stable_charges": [1, -1], "transition_levels": [{"charges": "+1/-1", "above_valence_band_eV": 4.72, "below_conduction_band_eV": 2.35}]}, "ground_state": {"method": "r²SCAN", "program": "our DFT code", "energy_above_hull_meV_per_atom": 0, "magnetic_order": "none"}, "notes_on_the_results": {"notes": ["VASP then ran HSE06 on three of the defect's structures and on the perfect cell, with the atoms held. Those are the states that were stable in r²SCAN or might become so, and the hybrid hasn't tested any other charge. The valence-band top is the perfect cell's highest level, moved by r²SCAN's step from its k-point to the true top, and the gap of 7.1 eV is HSE06's by our DFT code.", "As the Fermi level rises through the gap, the defect's charge goes from +1 to −1. (+1/−1) lies 4.72 eV above the valence-band top and 2.35 eV below the conduction-band bottom. It takes more than one electron at once (negative U), and there the charge 0 lies 0.48 eV higher.", "Counting from the valence-band top, the study from r²SCAN's energies, in the same gap, has (+1/−1) at 4.63 eV.", "At a charge of +1, it has 1 P at 1.60 Å, where O had 1 P at 1.51 Å and 1 H at 1.76 Å (of which 1 H is now 2.01 Å away). At a charge of −1, it has 1 H at 1.49 Å and 2 Na at 2.07 to 2.11 Å, where O had 1 P at 1.51 Å and 1 H at 1.76 Å (of which 1 P is now 2.55 Å away), and lies 0.8 Å off the site.", "At a charge of +1, HSE06 leaves a force of 0.7 eV/Å, net of any in the perfect cell, on an atom, so that state might gain up to some tenths of an eV by relaxing.", "HSE06 often makes so wide a gap too narrow, by a few tenths of an eV or, in the widest, by over 2 eV, so levels may lie further from one edge or both than is given, and one just inside the true gap may be missed."], "on_the_method": {"known_error": "Twenty donors' levels were 0.13 eV from measured ones on average, but the eight deeper than 0.1 eV were 0.3 off and the worst 1.2."}}, "run_times": {"this_property": ["Our DFT code, r²SCAN single point (18 atoms, 4×4×4 k-mesh): 7 s on 4 vCPUs (AMD EPYC).", "Our DFT code, HSE06 single point (18 atoms, 4×4×4 k-mesh): 22 s on 16 vCPUs (AMD EPYC).", "Our DFT code, r²SCAN single point with band energies (18 atoms, 5×5×5 k-mesh, bands at 4 k-points): 12 s on 4 vCPUs (AMD EPYC).", "Our DFT code, r²SCAN DFPT Γ-point phonons, permittivity and Born charges with their ground state (18 atoms, 4×4×4 k-mesh, further k-points of its own for the field's response): 21 s on 16 vCPUs (AMD EPYC).", "pydefect, finite-size charge corrections, 12 runs: 2 to 4 s each on 4 vCPUs (AMD EPYC), summing to 32 s.", "Its runs, timed or not, include those on the perfect crystal, and the semilocal search for the defect's structures."]}}